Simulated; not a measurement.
{"formula": "HfCoRuIn", "space_group": "F-43m", "property": "band gap", "method": {"name": "HSE06, without phonons or spin–orbit coupling", "program": "dft", "known_error": "In our tests HSE06 closed several narrow gaps, of up to 0.3 eV, and an optical one of 0.75 eV. A zero can also be false where the real crystal has a lower symmetry."}, "notes": ["The remaining notes are on the crystal's structure and ground state.", "r²SCAN puts the magnetic metals Cr, Fe and Co too low in energy beside many of their compounds, so one that has been made can seem unstable, most of all where that element is among its competing phases.", "A non-collinear magnetic order, of which none was calculated, may be lower.", "r²SCAN can give a metal moments that are too large, or that the real one lacks, and can choose the wrong order."], "structure": {"cell": {"a": 6.334}, "sites": [["Hf", "4a", 0, 0, 0], ["Co", "4c", 0.25, 0.25, 0.25], ["Ru", "4d", 0.75, 0.75, 0.75], ["In", "4b", 0.5, 0.5, 0.5]], "relaxed_in": "r²SCAN", "starting_structure": "a calculated one from the Open Quantum Materials Database"}, "values": {"band_gap_eV": 0.0}, "ground_state": {"method": "r²SCAN", "program": "dft", "energy_above_hull_meV_per_atom": 88, "band_gap_eV": 0.0, "band_gap_with_spin_orbit_eV": 0.0, "magnetic_order": "antiferromagnetic"}, "notes_on_the_results": {"notes": ["The valence and conduction bands overlap, by at least 0.13 eV."]}, "run_times": {"this_property": ["HSE06 single point with band energies (8 atoms, 108 k-points, bands at 5 k-points, spin-polarised): 56 s on 16 vCPUs (AMD EPYC).", "HSE06 single point (8 atoms, 108 k-points, spin-polarised): 40 s on 16 vCPUs (AMD EPYC).", "Together these used 26 vCPU-minutes."]}}